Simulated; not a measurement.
{"formula": "ScZr2N3", "space_group": "Immm", "property": "electric field gradients and quadrupole couplings", "method": {"name": "r²SCAN", "program": "dft", "known_error": "In our tests on 74 crystals, 83 quadrupole couplings of various elements lay typically 10% from the measured ones, and within 25% four times in five, though small ones can be far off."}, "notes": ["The gradients are for atoms at rest. Vzz is the tensor's principal value of largest size. A coupling is the size of eQVzz/h, for the isotope's tabulated quadrupole moment Q (Stone, IAEA, INDC(NDS)-0833, 2021). A site's number counts its element's sites in the structure's order."], "caution": "Some of these results are doubtful; see the notes after them.", "structure": {"cell": {"a": 3.218, "b": 4.55, "c": 9.681}, "sites": [["Sc", "2a", 0, 0, 0], ["Zr", "4i", 0, 0, 0.3356], ["N", "2d", 0.5, 0, 0.5], ["N", "4j", 0.5, 0, 0.1644]], "relaxed_in": "r²SCAN", "starting_structure": "a calculated one from the Alexandria database"}, "values": {"sites": {"Sc": {"Vzz_1e21_V_per_m2": -0.3, "asymmetry": 0.08, "Vzz_axis": "along a", "isotope": "45Sc", "quadrupole_coupling_size_MHz": 1.58, "highest_NQR_line_MHz": 0.339}, "Zr": {"Vzz_1e21_V_per_m2": 0.54, "asymmetry": 0.46, "isotope": "91Zr", "quadrupole_coupling_size_MHz": 2.29, "highest_NQR_line_MHz": 0.66}, "N1": {"Vzz_1e21_V_per_m2": -0.33, "asymmetry": 0.35, "isotope": "14N", "quadrupole_coupling_size_MHz": 0.164, "highest_NQR_line_MHz": 0.138}, "N2": {"Vzz_1e21_V_per_m2": -0.26, "asymmetry": 0.83, "isotope": "14N", "quadrupole_coupling_size_MHz": 0.129, "highest_NQR_line_MHz": 0.123}}}, "ground_state": {"method": "r²SCAN", "program": "dft", "energy_above_hull_meV_per_atom": 2, "magnetic_order": "none"}, "notes_on_the_results": {"notes": ["At Zr, N1 and N2, a coarser mesh of k-points may change the gradient by up to a quarter, or by 0.04 × 10²¹ V/m² where it is small.", "Where the asymmetry is near 1, Vzz's sign and axis say little."]}, "run_times": {"this_property": ["r²SCAN single point with electric field gradients (6 atoms, 6,000 k-points): 12 s on 16 vCPUs (AMD EPYC).", "r²SCAN single point with electric field gradients (6 atoms, 2,560 k-points): 18 s on 4 vCPUs (AMD EPYC).", "Together these used 4.4 vCPU-minutes."]}}